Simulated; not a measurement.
{"formula": "Ag3CrO4Cl", "space_group": "P4/nmm", "property": "Seebeck coefficient against doping and temperature", "of": {"carriers": "holes"}, "method": {"name": "Boltzmann equation at a constant relaxation time, on HSE06's bands with spin–orbit coupling, as our own script fitted them to its levels and r²SCAN's", "program": "The DFT code and BoltzTraP2 26.3.1", "known_error": "In our only tests with gaps over 1 eV in r²SCAN, on three oxides and TiCoSb, whose gaps reach 2.2 eV, it fell short of all 14 measured coefficients, typically by a third."}, "notes": ["BoltzTraP2 interpolated the bands from 167 k-points that symmetry leaves distinct, and misses further points near the edges by about 3 meV.", "Each mass is that of one parabolic band with as many holes and the same conductivity or Seebeck coefficient.", "While one sign of carrier conducts, the coefficient depends on how the relaxation time changes with energy, and not on its length. The second set of values has scattering in proportion to the density of states, which in doped crystals missed measurements by more, nearly always falling short, and sometimes had the wrong sign.", "The highest power factor is sought among the dopings of 10¹⁷ to 10²¹ per cm³ that give the coefficient the carriers' own sign, and leave the Fermi level within 0.5 eV of the gap.", "Doping only moves the Fermi level in the static crystal's bands, which is crude at 10²¹ per cm³. Phonon drag and polarons are left out, and whether the crystal can be so doped or so heated isn't calculated.", "The remaining notes are on the crystal's structure and ground state.", "The gap in r²SCAN is typically 20 to 30% too narrow, by our tests."], "caution": "Some of these results are doubtful; see the notes after them.", "structure": {"origin_choice": 2, "cell": {"a": 7.356, "c": 5.266}, "sites": [["Ag", "2c", 0.25, 0.25, 0.383], ["Ag", "4d", 0, 0, 0], ["Cr", "2b", 0.75, 0.25, 0.5], ["Cl", "2c", 0.25, 0.25, 0.8615], ["O", "8i", 0.25, 0.5691, 0.3123]], "relaxed_in": "r²SCAN", "starting_structure": "a measured one from the Crystallography Open Database"}, "values": {"net_doping_per_cm3": [1e+18, 1e+19, 1e+20, 1e+21], "seebeck_coefficient_microvolt_per_K": {"300 K": [671, 473, 277, 93], "600 K": [734, 535, 337, 139], "900 K": [764, 566, 367, 168]}, "seebeck_coefficient_with_scattering_by_density_of_states_microvolt_per_K": {"300 K": [635, 438, 250, 102], "600 K": [727, 529, 332, 139], "900 K": [754, 556, 358, 154]}, "seebeck_coefficient_by_axis_microvolt_per_K": {"a": {"300 K": [679, 481, 287, 108], "600 K": [760, 562, 364, 173], "900 K": [816, 617, 420, 227]}, "c": {"300 K": [670, 472, 276, 92], "600 K": [731, 533, 334, 135], "900 K": [758, 559, 361, 159]}}, "conductivity_over_relaxation_time_1e18_per_ohm_m_s": {"300 K": [0.021, 0.21, 2.1, 20], "600 K": [0.02, 0.2, 2.0, 20], "900 K": [0.019, 0.19, 1.9, 19]}, "conductivity_over_relaxation_time_by_axis_1e18_per_ohm_m_s": {"a": {"300 K": [0.0026, 0.026, 0.26, 2.8], "600 K": [0.0029, 0.029, 0.29, 3.2], "900 K": [0.0033, 0.033, 0.33, 3.6]}, "c": {"300 K": [0.057, 0.57, 5.7, 55], "600 K": [0.055, 0.55, 5.5, 54], "900 K": [0.052, 0.52, 5.1, 49]}}, "fermi_level_below_the_valence_band_top_eV": {"300 K": [-0.14, -0.08, -0.01, 0.09], "600 K": [-0.32, -0.2, -0.08, 0.07], "900 K": [-0.53, -0.35, -0.16, 0.05]}, "conductivity_mass_in_electron_masses": {"300 K": [1.4, 1.4, 1.4, 1.4], "600 K": [1.4, 1.4, 1.4, 1.4], "900 K": [1.4, 1.4, 1.5, 1.5]}, "seebeck_mass_in_electron_masses": {"300 K": [4.0, 4.0, 3.9, 3.3], "600 K": [3.2, 3.2, 3.2, 2.7], "900 K": [2.7, 2.7, 2.7, 2.4]}, "highest_power_factor_over_relaxation_time_1e10_W_per_m_K2_s": {"300 K": 22, "600 K": 40, "900 K": 53}, "doping_at_that_power_factor_per_cm3": {"300 K": 4e+20, "600 K": 7e+20, "900 K": 9e+20}, "seebeck_coefficient_at_that_power_factor_microvolt_per_K": {"300 K": 162, "600 K": 175, "900 K": 181}, "gap_of_these_bands_eV": 2.25}, "ground_state": {"method": "r²SCAN", "program": "dft", "energy_above_hull_meV_per_atom": 4, "magnetic_order": "none"}, "notes_on_the_results": {"notes": ["The bands are r²SCAN's, corrected by a fit to HSE06's own levels at 37 k-points. Near the edges the fit misses a point that is left out of it by about 6 meV, on average.", "The bands have a gap of 2.25 eV, against a gap of 1.31 eV in r²SCAN with spin–orbit coupling.", "Within 0.3 eV of their top, the valence bands have maxima at Z (one valley), at A (one valley, 0.05 eV lower) and at A (one valley, shared by 2 bands, 0.27 eV lower). Valleys with a barrier of under 15 meV between them count as one.", "The values without an axis are for grains of all orientations side by side. It can conduct under 5% as well in the plane of a and b as it does at best, so the coefficient there is of little use."]}, "run_times": {"this_property": ["r²SCAN+SOC single point with band energies, 6 runs (18 atoms, 45 k-points): from 14 s (bands at 7 k-points) to 55 s (bands at 24 k-points) on 16 vCPUs, summing to 4.0 min.", "Gaussian-process model of a hybrid's correction to the bands, 3 runs: 2 s each on 4 vCPUs (AMD EPYC), summing to 6 s.", "HSE06+SOC single point with band energies, 4 runs (18 atoms, 16 k-points, light settings): from 95 s (bands at 9 k-points) to 4.9 min (bands at 6 k-points) on 32 vCPUs (Intel Xeon), summing to 14 min.", "BoltzTraP2, band interpolation and Boltzmann transport (18 atoms, 14 bands, 167 irreducible k-points): 6 s on 4 vCPUs (AMD EPYC).", "BoltzTraP2, band interpolation and search for valleys (18 atoms, 14 bands, 167 irreducible k-points): 2 s on 4 vCPUs (AMD EPYC).", "Together these used 8.4 vCPU-hours."]}}